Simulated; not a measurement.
{"formula": "HfSiO4", "space_group": "I4_1/amd", "property": "a dopant's or impurity's charge states, levels and formation energy", "of": {"defect": "interstitial Mo"}, "series": ["Guests between the atoms in HfSiO4 (I4_1/amd)", "Mo between the atoms in different crystals"], "results": {"r²SCAN": {"method": {"name": "r²SCAN supercell at one k-point, searched from several starting structures in PBEsol, with more supplied afterwards, corrected for its size, and set against HSE06's band edges, with the energies of the states that are stable or nearly so from a larger supercell of 252 atoms", "program": "VASP 6.6.1 for the supercells and the alignment of the band edges, and our DFT code for the host's permittivities, gap in HSE06 and competing phases, with our own scripts for the search, the relaxations and the size correction", "known_error": "As it's run here, against 10 measured levels of interstitials (all in Si or Ge), this method was 0.08 eV off on average, or 7% of the gap (18% at worst), where guessing mid-gap is 27% off. Any that it didn't find in the gap (2) count as at its edge. That passed our mark. As it's run here, against 33 measured levels of 4d and 5d metals on a site (21 in Si or Ge), this method was 0.18 eV off on average, or 14% of the gap (35% at worst), and mostly too high, where guessing mid-gap is 26% off. Any that it didn't find in the gap (5) count as at its edge. That passed our mark. The tests of the method as it's run here weren't blind: the calculation, and our rules for which values count, were refined after results on those cases had been seen, though nothing was fitted to them. Formation energies were checked only for 8 interstitial 3d metals in Si, and were 0.43 eV (16%) from measured ones on average, and mostly too low.", "formation_energies": "They are VASP's, all lowered by 0.13 eV, which is our DFT code's difference from it on single points at a charge of +2, each with its own elements. That is because VASP's PAW files here are lighter. At a charge of −4 the shifted energy still lies about 0.17 eV below our DFT code's."}, "values": {"host_band_gap_in_HSE06_eV": 7.25, "stable_charges": [6, 5, 3, 2, 1, 0, -2, -4], "further_charges_may_be_stable": true, "transition_levels": [{"charges": "+6/+5", "above_valence_band_eV": 1.42, "below_conduction_band_eV": 5.83}, {"charges": "+5/+3", "above_valence_band_eV": 2.06, "below_conduction_band_eV": 5.19}, {"charges": "+3/+2", "above_valence_band_eV": 2.96, "below_conduction_band_eV": 4.28}, {"charges": "+2/+1", "above_valence_band_eV": 4.11, "below_conduction_band_eV": 3.13}, {"charges": "+1/0", "above_valence_band_eV": 4.92, "below_conduction_band_eV": 2.32}, {"charges": "0/-2", "above_valence_band_eV": 5.58, "below_conduction_band_eV": 1.67}, {"charges": "-2/-4", "above_valence_band_eV": 6.29, "below_conduction_band_eV": 0.95}], "formation_energy_with_fermi_level_at_valence_band_top_eV": {"+6": -9.74, "+5": -8.33, "+4": -6.26, "+3": -4.22, "+2": -1.25, "+1": 2.86, "0": 7.78, "-1": 13.48, "-2": 18.94, "-3": 25.52, "-4": 31.53}, "formation_energy_with_fermi_level_in_mid_gap_eV": 5.99, "growth_for_these_energies": {"favours_the_defect": "most", "chemical_potentials_from_elements_at_0_K_eV": {"Mo": 0.0}, "in_equilibrium_with": ["elemental Mo"]}, "unpaired_electrons": {"+6": 0, "+5": 1, "+3": 3, "+2": 2, "+1": 1, "0": 0, "-2": 0, "-4": 0}, "capture_of_a_carrier": {"charge_before": 1, "captures": "hole", "zero_phonon_line_eV": 4.11, "relaxation_energy_eV": 0.98, "mean_phonon_energy_meV": 71, "huang_rhys_factor": 13.7, "classical_barrier_to_nonradiative_capture_eV": 2.51, "emission_peak_if_radiative_eV": 3.13, "emission_width_at_300_K_eV": 0.66}}, "bader_charges": {"method": "Bader's partition of r²SCAN's density in our DFT code, on VASP's structures and spins, in units of e. They are usually much smaller than formal charges.", "by_the_cell's_charge": {"+6": {"guest": 2.84, "nearest_neighbours": [{"element": "O", "count": 4, "mean_charge": -1.06, "in_the_perfect_crystal": -1.53}]}, "+5": {"guest": 2.51, "nearest_neighbours": [{"element": "O", "count": 5, "mean_charge": -1.28, "in_the_perfect_crystal": -1.53}]}, "+3": {"guest": 1.83, "nearest_neighbours": [{"element": "O", "count": 6, "mean_charge": -1.48, "in_the_perfect_crystal": -1.53}]}, "+2": {"guest": 1.44, "nearest_neighbours": [{"element": "O", "count": 6, "mean_charge": -1.5, "in_the_perfect_crystal": -1.53}]}, "+1": {"guest": 1.03, "nearest_neighbours": [{"element": "Si", "count": 2, "mean_charge": 3.31, "in_the_perfect_crystal": 3.32}, {"element": "O", "count": 6, "mean_charge": -1.52, "in_the_perfect_crystal": -1.53}]}, "0": {"guest": 0.54, "nearest_neighbours": [{"element": "Si", "count": 2, "mean_charge": 3.25, "in_the_perfect_crystal": 3.32}, {"element": "O", "count": 6, "mean_charge": -1.52, "in_the_perfect_crystal": -1.53}]}, "−2": {"guest": 0.11, "nearest_neighbours": [{"element": "Si", "count": 2, "mean_charge": 2.86, "in_the_perfect_crystal": 3.32}, {"element": "O", "count": 5, "mean_charge": -1.49, "in_the_perfect_crystal": -1.53}]}, "−4": {"guest": -0.24, "nearest_neighbours": [{"element": "Si", "count": 2, "mean_charge": 2.41, "in_the_perfect_crystal": 3.32}, {"element": "O", "count": 4, "mean_charge": -1.44, "in_the_perfect_crystal": -1.53}]}}}, "second_code": {"method": "Our DFT code repeated the stable states in r²SCAN as single points on VASP's structures and spins, with its own PAW files and its own energies of the elements. It then searched each for a lower electronic state, with the spin free and the atoms held. The structures, the band edges, any change in a larger supercell and any hydrogen-like estimate are taken from the first calculation, so those aren't checked.", "levels_above_valence_band": {"(+6/+5)": {"VASP_eV": 1.42, "dft_eV": 1.45, "difference_as_percent_of_the_gap": 0.4}, "(+5/+3)": {"VASP_eV": 2.06, "dft_eV": 2.07, "difference_as_percent_of_the_gap": 0.2}, "(+3/+2)": {"VASP_eV": 2.96, "dft_eV": 2.98, "difference_as_percent_of_the_gap": 0.3}, "(+2/+1)": {"VASP_eV": 4.11, "dft_eV": 4.13, "difference_as_percent_of_the_gap": 0.2}, "(+1/0)": {"VASP_eV": 4.92, "dft_eV": 4.98, "difference_as_percent_of_the_gap": 0.8}, "(0/−2)": {"VASP_eV": 5.58, "dft_eV": 5.61, "difference_as_percent_of_the_gap": 0.4}, "(−2/−4)": {"VASP_eV": 6.29, "dft_eV": 6.31, "difference_as_percent_of_the_gap": 0.3}}, "formation_energy_from_the_elements_in_mid_gap": {"VASP_eV": 6.12, "dft_eV": 5.99, "difference_as_percent": -2.2}, "search_by_charge": {"+6": "It found no state more than 0.05 eV lower.", "+5": "It found no state more than 0.05 eV lower.", "+3": "It found no state more than 0.05 eV lower.", "+2": "It found no state more than 0.05 eV lower.", "+1": "It found no state more than 0.05 eV lower.", "0": "It found no state more than 0.05 eV lower.", "−2": "It found no state more than 0.05 eV lower.", "−4": "It found no state more than 0.05 eV lower."}}, "g0w0": {"method": "Our DFT code ran G₀W₀ from r²SCAN, without spin–orbit coupling, on the host's own cell, with a k-mesh of 3×3×3, and on the defect's closed shells, with the supercell's 96 sites and one k-point. A closed shell's quasiparticle gives the level with the atoms held, and our own code corrects that for the cell's size, taking its charge as a point. VASP's energy of the relaxation that follows is added where an electron leaves, and subtracted where one arrives. A level that takes several electrons at once is the mean of its steps. These levels weren't converged in the cell's size or checked against measurements, and a d or f level can depend strongly on the functional from which G₀W₀ starts.", "host's_gap_eV": 8.12, "levels": {"(+6/+5)": {"r²SCAN's_level_as_percent_of_HSE06's_gap": 20, "G₀W₀'s_level_above_its_valence_band_eV": 1.65, "as_percent_of_its_gap": 20, "steps": [{"from_charge": 6, "to_charge": 5, "G₀W₀'s_level_with_the_atoms_held_eV": 3.09, "r²SCAN's_relaxation_energy_eV": 0.89, "change_in_a_larger_supercell_eV": -0.55}]}, "(+1/0)": {"r²SCAN's_level_as_percent_of_HSE06's_gap": 68, "G₀W₀'s_level_above_its_valence_band_eV": 5.42, "as_percent_of_its_gap": 67, "steps": [{"from_charge": 0, "to_charge": 1, "G₀W₀'s_level_with_the_atoms_held_eV": 4.39, "r²SCAN's_relaxation_energy_eV": 1.06, "change_in_a_larger_supercell_eV": -0.03}]}, "(0/−2)": {"r²SCAN's_level_as_percent_of_HSE06's_gap": 77, "G₀W₀'s_level_above_its_valence_band_eV": 6.18, "as_percent_of_its_gap": 76, "steps": [{"from_charge": 0, "to_charge": -1, "G₀W₀'s_level_with_the_atoms_held_eV": 7.8, "r²SCAN's_relaxation_energy_eV": 1.37, "change_in_a_larger_supercell_eV": -0.01}, {"from_charge": -2, "to_charge": -1, "G₀W₀'s_level_with_the_atoms_held_eV": 5.02, "r²SCAN's_relaxation_energy_eV": 0.9, "change_in_a_larger_supercell_eV": 0.01}]}, "(−2/−4)": {"r²SCAN's_level_as_percent_of_HSE06's_gap": 87, "G₀W₀'s_level_above_its_valence_band_eV": 6.92, "as_percent_of_its_gap": 85, "steps": [{"from_charge": -2, "to_charge": -3, "G₀W₀'s_level_with_the_atoms_held_eV": 8.38, "r²SCAN's_relaxation_energy_eV": 1.02}, {"from_charge": -4, "to_charge": -3, "G₀W₀'s_level_with_the_atoms_held_eV": 5.76, "r²SCAN's_relaxation_energy_eV": 0.81, "change_in_a_larger_supercell_eV": -0.08}]}}}}, "HSE06": {"method": {"name": "HSE06 supercell at one k-point, with the atoms relaxed from where r²SCAN left them after a search in PBEsol, and from the structures that were supplied afterwards, and corrected for its size, with r²SCAN's changes of energy in a larger supercell of 252 atoms", "program": "Our DFT code, after the semilocal runs in VASP 6.6.1, with our own scripts for the search, the relaxations and the size correction", "known_error": "As it's run here, against 9 measured levels of interstitials (all in Si or Ge), this method was 0.13 eV off on average, or 12% of the gap (28% at worst), where guessing mid-gap is 26% off. Any that it didn't find in the gap (2) count as at its edge. That missed our pass mark, since it lacked over a fifth of the levels. It gave no value for 1 more. As it's run here, against 33 measured levels of 4d and 5d metals on a site (21 in Si or Ge), this method was 0.12 eV off on average, or 10% of the gap (32% at worst), and mostly too high, where guessing mid-gap is 26% off. Any that it didn't find in the gap (6) count as at its edge. That passed our mark. The tests of the method as it's run here weren't blind: the calculation, and our rules for which values count, were refined after results on those cases had been seen, though nothing was fitted to them."}, "values": {"host_band_gap_eV": 7.25, "stable_charges": [6, 5, 3, 2, 1, 0, -2, -4], "further_charges_may_be_stable": true, "transition_levels": [{"charges": "+6/+5", "above_valence_band_eV": 1.27, "below_conduction_band_eV": 5.97}, {"charges": "+5/+3", "above_valence_band_eV": 2.0, "below_conduction_band_eV": 5.25}, {"charges": "+3/+2", "above_valence_band_eV": 2.98, "below_conduction_band_eV": 4.27}, {"charges": "+2/+1", "above_valence_band_eV": 4.16, "below_conduction_band_eV": 3.08}, {"charges": "+1/0", "above_valence_band_eV": 5.05, "below_conduction_band_eV": 2.2}, {"charges": "0/-2", "above_valence_band_eV": 5.7, "below_conduction_band_eV": 1.54}, {"charges": "-2/-4", "above_valence_band_eV": 6.36, "below_conduction_band_eV": 0.88}], "capture_of_a_carrier": {"charge_before": 1, "captures": "hole", "zero_phonon_line_eV": 4.16, "relaxation_energy_eV": 0.98, "mean_phonon_energy_meV": 74, "huang_rhys_factor": 13.3, "classical_barrier_to_nonradiative_capture_eV": 2.57, "emission_peak_if_radiative_eV": 3.18, "emission_width_at_300_K_eV": 0.67}}}, "DD-RSH-CAM": {"method": {"name": "DD-RSH-CAM supercell at one k-point, with the atoms relaxed from where r²SCAN left them after a search in PBEsol, and from the structures that were supplied afterwards, and corrected for its size, with r²SCAN's changes of energy in a larger supercell of 252 atoms", "program": "Our DFT code, after the semilocal runs in VASP 6.6.1, with our own scripts for the search, the relaxations and the size correction", "known_error": "As it's run here, against 9 measured levels of interstitials (all in Si or Ge), this method was 0.23 eV off on average, or 20% of the gap (54% at worst), and mostly too high, where guessing mid-gap is 26% off. Any that it didn't find in the gap (2) count as at its edge. That missed our pass mark, since it lacked over a fifth of the levels. It gave no value for 1 more. As it's run here, against 31 measured levels of 4d and 5d metals on a site (21 in Si or Ge), this method was 0.17 eV off on average, or 13% of the gap (32% at worst), and mostly too high, where guessing mid-gap is 25% off. Any that it didn't find in the gap (6) count as at its edge. That passed our mark. It gave no value for 2 more. The tests of the method as it's run here weren't blind: the calculation, and our rules for which values count, were refined after results on those cases had been seen, though nothing was fitted to them."}, "values": {"host_band_gap_eV": 8.89, "stable_charges": [6, 5, 4, 3, 2, 1, 0, -2, -4], "transition_levels": [{"charges": "+6/+5", "above_valence_band_eV": 2.1, "below_conduction_band_eV": 6.8}, {"charges": "+5/+4", "above_valence_band_eV": 2.82, "below_conduction_band_eV": 6.08}, {"charges": "+4/+3", "above_valence_band_eV": 2.93, "below_conduction_band_eV": 5.97}, {"charges": "+3/+2", "above_valence_band_eV": 4.19, "below_conduction_band_eV": 4.7}, {"charges": "+2/+1", "above_valence_band_eV": 5.39, "below_conduction_band_eV": 3.5}, {"charges": "+1/0", "above_valence_band_eV": 6.29, "below_conduction_band_eV": 2.6}, {"charges": "0/-2", "above_valence_band_eV": 6.93, "below_conduction_band_eV": 1.96}, {"charges": "-2/-4", "above_valence_band_eV": 7.61, "below_conduction_band_eV": 1.28}], "capture_of_a_carrier": {"charge_before": 3, "captures": "electron", "zero_phonon_line_eV": 4.7, "relaxation_energy_eV": 1.08, "mean_phonon_energy_meV": 79, "huang_rhys_factor": 13.6, "classical_barrier_to_nonradiative_capture_eV": 3.04, "emission_peak_if_radiative_eV": 3.62, "emission_width_at_300_K_eV": 0.72}}}}, "agreement": "The functionals r²SCAN, HSE06 and DD-RSH-CAM agree that this defect can turn positive (a donor level) or negative (an acceptor level), but not on its charges: in r²SCAN and HSE06 it is stable at a charge of +6, +5, +3, +2, +1, 0, −2 and −4; in DD-RSH-CAM at +6, +5, +4, +3, +2, +1, 0, −2 and −4. A level counts here however deep it is, and needn't dope the crystal. Further charges may be stable in r²SCAN and HSE06. Of the levels that can be compared, (+6/+5) differs most: r²SCAN, HSE06 and DD-RSH-CAM put it 20%, 18% and 24% of the way up their gaps, and differ by 6% of the gap. These results aren't independent: they share the structures that were supplied, the hybrids otherwise start from r²SCAN's structures and spins, or from each other's, and try no other charge, and r²SCAN takes HSE06's band edges.", "formation_energy_from_the_elements_in_mid_gap": {"about": "The guest comes from its element at 0 K, and any atom that it replaces returns to its own, so no compound limits their chemical potentials. The Fermi level is in the middle of HSE06's gap, and each method has its own lowest charge there. The elements have r²SCAN's structures and magnetic orders in each method, but for weak moments and moves worth under 0.05 eV, and any change that r²SCAN found in a larger supercell is added in each. Unless it's noted otherwise, the r²SCAN and rev-vdW-DF2 values are VASP's, shifted by our DFT code's difference from it on single points in r²SCAN. The HSE06 value comes from the same code and supercells as its levels, with no dispersion forces. The rev-vdW-DF2 value comes from single points in VASP on r²SCAN's structures and spins, at each charge within 0.5 eV of the lowest in r²SCAN. HSE06's and rev-vdW-DF2's formation energies haven't been checked against measurements. HSE06's value rests on elemental Mo, and a hybrid is poorly suited to a metal with partly filled d bands.", "r²SCAN": {"program": "VASP, shifted towards our DFT code", "charge": 2, "energy_eV": 5.99}, "HSE06": {"program": "our DFT code", "charge": 2, "energy_eV": 5.77, "by_charge_with_fermi_level_at_valence_band_top_eV": {"+6": -9.71, "+5": -8.44, "+3": -4.45, "+2": -1.47, "+1": 2.69, "0": 7.74, "−2": 19.14, "−4": 31.87}}, "rev-vdW-DF2": {"program": "VASP, shifted towards our DFT code", "charge": 2, "energy_eV": 6.28}, "agreement": {"on_the_sign": "they agree", "spread_eV": 0.51, "spread_as_percent_of_the_mean_size": 8}}, "explaining_quantities": {"about": "These are for the first supercell, and the charges that came out stable, except those whose energy is only an estimate. Each functional relaxes from the last one's structure, and stops once it's predicted to gain under 8 meV more (16 in r²SCAN, after its first step), so distances may be a few hundredths of an Å off its own minimum, or still the last one's. One k-point can split bonds that should be equal, by as much as 6% for a soft centre in a narrow gap, and so a splitting of that size doesn't show a real distortion. A guest's move off its site may be false too. Orbitals are Kohn–Sham ones at the supercell's one k-point, which misses the band edges, and count from that functional's own valence-band top with no correction for the cell's charge, so they aren't transition levels. The nearest atoms needn't all be bonded.", "host_band_edges_on_r²SCAN's_structure_with_the_mean_potentials_aligned": {"r²SCAN": {"valence_band_top_eV": 0.0, "conduction_band_bottom_eV": 5.95}, "HSE06": {"valence_band_top_eV": -0.82, "conduction_band_bottom_eV": 6.43}}, "host_static_permittivity_in_r²SCAN_principal_values": [11.6, 11.6, 11.6], "r²SCAN": {"moments_and_shares": "within VASP's atomic spheres", "by_charge": {"+6": {"nearest_atoms_Å": {"O": [1.75, 1.75, 1.84, 1.84]}, "largest_move_of_a_host_atom_Å": 1.78, "the_cell's_moment_μB": 0, "highest_filled_orbital": {"eV": -0.04, "percent_on_the_guest": 0}, "lowest_empty_orbital": {"eV": 2.73, "percent_on_the_guest": 70}}, "+5": {"nearest_atoms_Å": {"O": [1.74, 1.82, 2.03, 2.05, 2.06]}, "largest_move_of_a_host_atom_Å": 1.82, "the_cell's_moment_μB": 1, "moment_on_the_guest_μB": 0.81, "highest_filled_orbital": {"eV": 1.18, "percent_on_the_guest": 68}, "lowest_empty_orbital": {"eV": 2.77, "percent_on_the_guest": 71}}, "+3": {"nearest_atoms_Å": {"O": [2.02, 2.02, 2.09, 2.09, 2.12, 2.12]}, "largest_move_of_a_host_atom_Å": 0.34, "the_cell's_moment_μB": 3, "moment_on_the_guest_μB": 2.33, "highest_filled_orbital": {"eV": 1.48, "percent_on_the_guest": 76}, "lowest_empty_orbital": {"eV": 3.13, "percent_on_the_guest": 61}}, "+2": {"nearest_atoms_Å": {"O": [2.09, 2.09, 2.14, 2.14, 2.15, 2.15], "Si": [2.59, 2.59]}, "largest_move_of_a_host_atom_Å": 0.41, "the_cell's_moment_μB": 2, "moment_on_the_guest_μB": 1.66, "highest_filled_orbital": {"eV": 2.52, "percent_on_the_guest": 62}, "lowest_empty_orbital": {"eV": 3.96, "percent_on_the_guest": 68}}, "+1": {"nearest_atoms_Å": {"O": [2.16, 2.16, 2.17, 2.17, 2.22, 2.22], "Si": [2.55, 2.55], "Hf": [2.67, 2.67]}, "largest_move_of_a_host_atom_Å": 0.48, "the_cell's_moment_μB": 1, "moment_on_the_guest_μB": 0.88, "highest_filled_orbital": {"eV": 3.38, "percent_on_the_guest": 71}, "lowest_empty_orbital": {"eV": 4.62, "percent_on_the_guest": 80}}, "0": {"nearest_atoms_Å": {"O": [2.18, 2.18, 2.24, 2.24, 2.33, 2.34], "Si": [2.43, 2.43], "Hf": [2.67, 2.67]}, "largest_move_of_a_host_atom_Å": 0.49, "the_cell's_moment_μB": 0, "highest_filled_orbital": {"eV": 3.82, "percent_on_the_guest": 81}, "lowest_empty_orbital": {"eV": 5.82, "percent_on_the_guest": 13}}, "-2": {"nearest_atoms_Å": {"O": [2.15, 2.19, 2.26, 2.29, 2.35], "Si": [2.3, 2.42], "Hf": [2.67, 2.69]}, "largest_move_of_a_host_atom_Å": 0.81, "the_cell's_moment_μB": 0, "highest_filled_orbital": {"eV": 3.78, "percent_on_the_guest": 76}, "lowest_empty_orbital": {"eV": 5.86, "percent_on_the_guest": 6}}, "-4": {"nearest_atoms_Å": {"O": [2.16, 2.16, 2.31, 2.31], "Si": [2.29, 2.29], "Hf": [2.64, 2.64]}, "largest_move_of_a_host_atom_Å": 0.83, "the_cell's_moment_μB": 0, "highest_filled_orbital": {"eV": 3.91, "percent_on_the_guest": 62}, "lowest_empty_orbital": {"eV": 5.98, "percent_on_the_guest": 1}}}}, "HSE06": {"moments_and_shares": "Hirshfeld's and Voronoi's, in our DFT code", "by_charge": {"+6": {"nearest_atoms_Å": {"O": [1.74, 1.74, 1.82, 1.82]}, "largest_move_of_a_host_atom_Å": 1.78, "the_cell's_moment_μB": 0, "highest_filled_orbital": {"eV": -0.03, "percent_on_the_guest": 0}, "lowest_empty_orbital": {"eV": 4.12, "percent_on_the_guest": 58}}, "+5": {"nearest_atoms_Å": {"O": [1.73, 1.81, 2.02, 2.03, 2.05]}, "largest_move_of_a_host_atom_Å": 1.82, "the_cell's_moment_μB": 1, "moment_on_the_guest_μB": 0.76, "highest_filled_orbital": {"eV": 1.16, "percent_on_the_guest": 56}, "lowest_empty_orbital": {"eV": 4.22, "percent_on_the_guest": 57}}, "+3": {"nearest_atoms_Å": {"O": [2.02, 2.02, 2.08, 2.08, 2.1, 2.1]}, "largest_move_of_a_host_atom_Å": 0.35, "the_cell's_moment_μB": 3, "moment_on_the_guest_μB": 2.16, "highest_filled_orbital": {"eV": 1.59, "percent_on_the_guest": 62}, "lowest_empty_orbital": {"eV": 4.44, "percent_on_the_guest": 46}}, "+2": {"nearest_atoms_Å": {"O": [2.08, 2.08, 2.13, 2.13, 2.13, 2.13], "Si": [2.57, 2.57]}, "largest_move_of_a_host_atom_Å": 0.39, "the_cell's_moment_μB": 2, "moment_on_the_guest_μB": 1.53, "highest_filled_orbital": {"eV": 2.81, "percent_on_the_guest": 51}, "lowest_empty_orbital": {"eV": 5.33, "percent_on_the_guest": 51}}, "+1": {"nearest_atoms_Å": {"O": [2.14, 2.14, 2.16, 2.16, 2.2, 2.2], "Si": [2.53, 2.53], "Hf": [2.67, 2.67]}, "largest_move_of_a_host_atom_Å": 0.46, "the_cell's_moment_μB": 1, "moment_on_the_guest_μB": 0.8, "highest_filled_orbital": {"eV": 3.73, "percent_on_the_guest": 59}, "lowest_empty_orbital": {"eV": 6.11, "percent_on_the_guest": 58}}, "0": {"nearest_atoms_Å": {"O": [2.16, 2.16, 2.23, 2.23, 2.31, 2.31], "Si": [2.43, 2.44], "Hf": [2.67, 2.67]}, "largest_move_of_a_host_atom_Å": 0.48, "the_cell's_moment_μB": 0, "highest_filled_orbital": {"eV": 4.25, "percent_on_the_guest": 65}, "lowest_empty_orbital": {"eV": 7.1, "percent_on_the_guest": 5}}, "-2": {"nearest_atoms_Å": {"O": [2.15, 2.18, 2.24, 2.28, 2.33], "Si": [2.28, 2.43], "Hf": [2.67, 2.68]}, "largest_move_of_a_host_atom_Å": 0.82, "the_cell's_moment_μB": 0, "highest_filled_orbital": {"eV": 4.2, "percent_on_the_guest": 60}, "lowest_empty_orbital": {"eV": 7.08, "percent_on_the_guest": 5}}, "-4": {"nearest_atoms_Å": {"O": [2.16, 2.16, 2.3, 2.3], "Si": [2.28, 2.28], "Hf": [2.63, 2.64]}, "largest_move_of_a_host_atom_Å": 0.84, "the_cell's_moment_μB": 0, "highest_filled_orbital": {"eV": 4.31, "percent_on_the_guest": 52}, "lowest_empty_orbital": {"eV": 7.21, "percent_on_the_guest": 2}}}}, "DD-RSH-CAM": {"moments_and_shares": "Hirshfeld's and Voronoi's, in our DFT code", "by_charge": {"+6": {"nearest_atoms_Å": {"O": [1.72, 1.72, 1.8, 1.8]}, "largest_move_of_a_host_atom_Å": 1.79, "the_cell's_moment_μB": 0, "highest_filled_orbital": {"eV": -0.02, "percent_on_the_guest": 0}, "lowest_empty_orbital": {"eV": 5.8, "percent_on_the_guest": 58}}, "+5": {"nearest_atoms_Å": {"O": [1.71, 1.79, 2.0, 2.01, 2.02]}, "largest_move_of_a_host_atom_Å": 1.84, "the_cell's_moment_μB": 1, "moment_on_the_guest_μB": 0.79, "highest_filled_orbital": {"eV": 1.06, "percent_on_the_guest": 55}, "lowest_empty_orbital": {"eV": 5.99, "percent_on_the_guest": 57}}, "+4": {"nearest_atoms_Å": {"O": [1.81, 1.84, 2.04, 2.08, 2.15]}, "largest_move_of_a_host_atom_Å": 1.83, "the_cell's_moment_μB": 2, "moment_on_the_guest_μB": 1.53, "highest_filled_orbital": {"eV": 2.36, "percent_on_the_guest": 57}, "lowest_empty_orbital": {"eV": 6.85, "percent_on_the_guest": 59}}, "+3": {"nearest_atoms_Å": {"O": [2.0, 2.0, 2.07, 2.07, 2.08, 2.08]}, "largest_move_of_a_host_atom_Å": 0.36, "the_cell's_moment_μB": 3, "moment_on_the_guest_μB": 2.22, "highest_filled_orbital": {"eV": 1.61, "percent_on_the_guest": 62}, "lowest_empty_orbital": {"eV": 6.31, "percent_on_the_guest": 43}}, "+2": {"nearest_atoms_Å": {"O": [2.07, 2.07, 2.12, 2.12, 2.14, 2.14], "Si": [2.57, 2.57]}, "largest_move_of_a_host_atom_Å": 0.38, "the_cell's_moment_μB": 2, "moment_on_the_guest_μB": 1.58, "highest_filled_orbital": {"eV": 3.35, "percent_on_the_guest": 52}, "lowest_empty_orbital": {"eV": 7.19, "percent_on_the_guest": 45}}, "+1": {"nearest_atoms_Å": {"O": [2.13, 2.13, 2.17, 2.17, 2.19, 2.19], "Si": [2.54, 2.54]}, "largest_move_of_a_host_atom_Å": 0.45, "the_cell's_moment_μB": 1, "moment_on_the_guest_μB": 0.83, "highest_filled_orbital": {"eV": 4.27, "percent_on_the_guest": 60}, "lowest_empty_orbital": {"eV": 8.06, "percent_on_the_guest": 52}}, "0": {"nearest_atoms_Å": {"O": [2.16, 2.16, 2.23, 2.24, 2.31, 2.31], "Si": [2.46, 2.46], "Hf": [2.66, 2.66]}, "largest_move_of_a_host_atom_Å": 0.47, "the_cell's_moment_μB": 0, "highest_filled_orbital": {"eV": 4.72, "percent_on_the_guest": 67}, "lowest_empty_orbital": {"eV": 8.73, "percent_on_the_guest": 2}}, "-2": {"nearest_atoms_Å": {"O": [2.14, 2.16, 2.24, 2.27, 2.32], "Si": [2.29, 2.45], "Hf": [2.66, 2.67]}, "largest_move_of_a_host_atom_Å": 0.81, "the_cell's_moment_μB": 0, "highest_filled_orbital": {"eV": 4.68, "percent_on_the_guest": 61}, "lowest_empty_orbital": {"eV": 8.69, "percent_on_the_guest": 5}}, "-4": {"nearest_atoms_Å": {"O": [2.13, 2.14, 2.29, 2.29], "Si": [2.28, 2.28], "Hf": [2.65, 2.65]}, "largest_move_of_a_host_atom_Å": 0.83, "the_cell's_moment_μB": 0, "highest_filled_orbital": {"eV": 4.95, "percent_on_the_guest": 52}, "lowest_empty_orbital": {"eV": 8.87, "percent_on_the_guest": 2}}}}}, "structure": {"host": {"relaxed_in": "r²SCAN", "relaxed_by": "our DFT code", "origin_choice": 2, "cell": {"a": 6.581, "c": 5.971}, "sites": [["Hf", "4a", 0, 0.75, 0.125], ["Si", "4b", 0, 0.25, 0.375], ["O", "16h", 0, 0.0654, 0.1948]], "starting_structure": "a measured one from the Crystallography Open Database"}, "defect_in_r²SCAN": {"supercell_vectors_Å": [[6.581, -6.581, 5.971], [6.581, 6.581, 5.971], [-6.581, -6.581, 5.971]], "the_16_nearest_atoms_from_the_guest_by_charge_Å": {"+6": [["O", -1.41, -0.99, -0.3], ["O", 1.41, -0.99, 0.3], ["O", 0.24, 0.53, -1.75], ["O", -0.24, 0.53, 1.75], ["O", -1.75, 1.54, -0.37], ["O", 1.75, 1.54, 0.37], ["Hf", 1.76, 0.32, 2.43], ["Hf", -1.76, 0.32, -2.43], ["O", -0.4, -3.04, 1.17], ["O", 0.4, -3.04, -1.17], ["Si", 2.91, 1.57, -0.75], ["Si", -2.91, 1.57, 0.75], ["O", 2.9, 0.47, -1.89], ["O", -2.9, 0.47, 1.89], ["Hf", -1.65, -3.1, -0.75], ["Hf", 1.66, -3.1, 0.75]], "+5": [["O", 1.02, 0.04, -1.41], ["O", -0.22, 1.61, 0.81], ["O", -1.85, 0.15, -0.83], ["O", 1.03, -0.54, 1.69], ["O", -0.06, -2.06, 0.03], ["O", -1.91, -0.65, 1.45], ["Si", 1.24, -2.08, 1.08], ["O", 2.4, 1.59, 0.75], ["Hf", -2.3, 1.54, 1.24], ["Hf", -2.25, -2.07, -0.44], ["Hf", 1.21, -2.11, -1.98], ["O", 2.38, -2.08, -0.04], ["Si", -2.1, 1.45, -1.89], ["O", -0.92, -2.0, -2.29], ["Hf", 1.13, 1.48, 2.64], ["O", 1.35, 2.65, -1.57]], "+3": [["O", -1.98, 0.34, -0.26], ["O", 1.98, 0.34, 0.26], ["O", -0.42, -1.68, 1.17], ["O", 0.42, -1.68, -1.17], ["O", 0.39, 1.44, -1.5], ["O", -0.39, 1.44, 1.5], ["Si", 1.86, 1.67, -0.76], ["Si", -1.86, 1.68, 0.76], ["Hf", -1.85, -1.93, -0.83], ["Hf", 1.85, -1.93, 0.83], ["O", -1.67, -0.55, -2.6], ["O", 1.67, -0.55, 2.6], ["Hf", 1.74, 1.58, 2.28], ["Hf", -1.75, 1.57, -2.28], ["Si", 1.68, -1.75, -2.25], ["Si", -1.68, -1.75, 2.25]], "+2": [["O", 2.04, 0.33, 0.27], ["O", -2.05, 0.33, -0.27], ["O", 0.4, -1.73, -1.2], ["O", -0.4, -1.73, 1.2], ["O", 0.4, 1.45, -1.54], ["O", -0.41, 1.45, 1.54], ["Si", 1.85, 1.65, -0.75], ["Si", -1.86, 1.65, 0.75], ["Hf", -1.79, -1.86, -0.8], ["Hf", 1.79, -1.86, 0.8], ["O", -1.66, -0.53, -2.62], ["O", 1.66, -0.53, 2.62], ["Hf", 1.74, 1.58, 2.27], ["Hf", -1.74, 1.58, -2.27], ["Si", 1.67, -1.75, -2.26], ["Si", -1.67, -1.75, 2.26]], "+1": [["O", -2.12, 0.31, -0.27], ["O", 2.12, 0.31, 0.27], ["O", -0.42, -1.76, 1.19], ["O", 0.42, -1.77, -1.19], ["O", 0.43, 1.46, -1.61], ["O", -0.43, 1.46, 1.62], ["Si", -1.85, 1.58, 0.76], ["Si", 1.85, 1.58, -0.76], ["Hf", -1.75, -1.84, -0.8], ["Hf", 1.75, -1.84, 0.81], ["O", -1.68, -0.57, -2.64], ["O", 1.68, -0.57, 2.64], ["Hf", -1.7, 1.51, -2.23], ["Hf", 1.7, 1.51, 2.23], ["O", -1.77, 2.74, -0.35], ["O", 1.77, 2.74, 0.35]], "0": [["O", 2.14, 0.24, 0.34], ["O", -2.14, 0.24, -0.34], ["O", -0.41, -1.83, 1.21], ["O", 0.41, -1.83, -1.22], ["O", -0.44, 1.48, 1.75], ["O", 0.44, 1.48, -1.76], ["Si", -1.77, 1.49, 0.73], ["Si", 1.77, 1.49, -0.74], ["Hf", -1.72, -1.88, -0.79], ["Hf", 1.73, -1.88, 0.79], ["Hf", 1.69, 1.44, 2.22], ["Hf", -1.68, 1.43, -2.23], ["O", 1.68, -0.63, 2.66], ["O", -1.68, -0.63, -2.67], ["O", -1.76, 2.69, -0.35], ["O", 1.76, 2.69, 0.35]], "-2": [["O", -2.11, 0.17, -0.36], ["O", 2.13, 0.25, 0.41], ["O", -0.43, -1.82, 1.26], ["O", 0.48, 1.48, -1.68], ["Si", -1.4, 1.52, 1.0], ["O", 0.37, -2.02, -1.14], ["Si", 1.77, 1.53, -0.62], ["Hf", -1.75, -1.88, -0.72], ["Hf", 1.71, -1.86, 0.91], ["Hf", -1.69, 1.4, -2.02], ["Hf", 1.44, 1.4, 2.2], ["O", -1.66, -0.64, -2.61], ["O", -1.72, 2.69, -0.18], ["O", -0.53, 2.18, 2.28], ["Si", 1.64, -1.88, -2.13], ["O", 1.67, -0.63, 2.77]], "-4": [["O", 2.1, 0.24, 0.43], ["O", -2.1, 0.23, -0.44], ["Si", -1.38, 1.6, 0.89], ["Si", 1.39, 1.59, -0.9], ["O", -0.36, -1.92, 1.23], ["O", 0.37, -1.92, -1.23], ["Hf", 1.75, -1.79, 0.85], ["Hf", -1.74, -1.79, -0.86], ["Hf", -1.45, 1.45, -2.02], ["Hf", 1.46, 1.46, 2.02], ["O", -0.51, 2.29, 2.16], ["O", 0.53, 2.28, -2.17], ["Si", -1.62, -1.73, 2.21], ["O", 1.69, -0.57, 2.72], ["Si", 1.63, -1.73, -2.22], ["O", -1.68, -0.57, -2.73]]}}}, "notes": {"on all the methods": ["Charges from +6 to −4 were calculated, in a supercell of 96 atoms whose images lie 11.1 Å apart. There, at one mean-value k-point, away from Γ, VASP relaxed 183 defect structures with PBEsol, and then, with r²SCAN, the best at each charge that the defect held. A relaxation stops, often at its first step in the second functional, once it is predicted to gain under 4 meV more in the first or 8 meV in the second (16 after its first step), and that gain is counted. One that runs out of steps may have up to 50 meV left. The size correction (after Kumagai and Oba) uses a static permittivity of 11.6. Of the structures in PBEsol, 104 began from random places, at charges of +6, +5, +3, +2, +1, 0, −1, −2, −3 and −4. Where PBEsol left other forms near the best there, the lowest few were relaxed in r²SCAN too. Last, 19 in PBEsol began from the best structure of a nearby charge, which led to a lower state at a charge of +4. That stage, with its finds carried to nearby charges, lowered the first supercell's own state by 0.50 eV at +4. Since the first supercell's size can decide between close structures, one more of them, at a charge of +6, was relaxed in r²SCAN in a larger one too. For the charge +6 such a structure lies 0.21 eV (3% of HSE06's gap) below the earlier choice there, and 0.15 eV above it in the first supercell. It takes that one's place in both cells. Unless it was supplied later, a structure that was replaced didn't go on to the hybrids, in which it could be the lower. After all that, one more structure was supplied, since other runs of ours suggested a lower state or a further stable charge. At +6 there was one that we had reached by relaxations, at this charge or others, from a structure that our searches by DFT had found for another guest in this crystal. That one was relaxed in r²SCAN in the first supercell and, if it was sound there, in the larger one, which decides. That lowered r²SCAN's own state by 0.60 eV at +6. Each form that we had reached so was also tried in PBEsol at any nearby charge where it seemed promising, and only the best were supplied.", "But for what was supplied, only its likeliest places and some random ones were calculated, so a lower one may have been missed.", "A guest that takes a host atom's site, and leaves that atom between the others, can count as this defect too, but the search often misses such forms. The values aren't compared with those of the two as separate defects, which may cost less.", "Only the nearest neighbours are listed, so longer bonds may be left out.", "Every value leaves out spin–orbit coupling, which in r²SCAN hardly changes the host's gap.", "The host was relaxed with its symmetry kept. On a coarser k-mesh that both codes took, VASP's gap with the supercell's PAW files differs from our DFT code's in HSE06 by −0.108 eV (−1.5%), and in DD-RSH-CAM by −0.195 eV (−2.2%). The conduction-band bottom is set by our DFT code's gap, so depths below it from VASP's cells would change by as much against VASP's own.", "DD-RSH-CAM's share of exact exchange comes from the electronic permittivity in r²SCAN, and wasn't made self-consistent. Fitted to the screening in the random-phase approximation on r²SCAN's bands, its inverse range is 1.49 Å⁻¹.", "The search can still miss a lower structure. In 91 settled defects of a random sample, twelve further random starting structures at each charge that they held lowered the least energy at some Fermi level by over 0.1 eV in 11, in r²SCAN's first supercell. The median of those falls was 0.4 eV (17% of the gap), and the largest 1.9 eV. Counting unstable charges too, 27 of 424 states fell by over 0.1 eV. This record's values include no such further random structures.", "To scale any error here, 0.1 eV is 1.4% of this crystal's gap in HSE06. The tests and other runs of ours that the methods' notes cite mostly used earlier builds of the programs."], "on r²SCAN": ["Aligned by the mean electrostatic potential, HSE06's valence-band top lies 0.82 eV below r²SCAN's, and its conduction-band bottom 0.48 eV above r²SCAN's, whose gap is 5.95 eV with the supercell's settings. Unless it is said below, a deep level stays put while those edges move, so its depth changes by that edge's shift.", "With r²SCAN, VASP also relaxed the states that are stable or nearly so in a larger supercell, of 252 atoms whose images lie 14.5 Å apart, and corrected them likewise. That changed their energies by +0.66 eV at +6, +0.11 eV at +5, +0.02 eV at +4, −0.04 eV at +3, 0.00 eV at +2, −0.01 eV at +1, −0.04 eV at 0, −0.05 eV at −1, −0.04 eV at −2, −0.04 eV at −3 and −0.12 eV at −4. The results include those changes, while the structures and the relaxation that follows a capture are the first cell's. Any other charge takes the change of the nearest one that was repeated, or of that one's earlier structure where the larger cell chose another. Counting from the valence-band top, and with the structures that the larger cell chose, the first cell alone gave (+6/+5) at 1.96 eV; (+5/+3) at 2.13 eV; (+3/+2) at 2.92 eV; (+2/+1) at 4.13 eV; (+1/0) at 4.95 eV; (0/−2) at 5.58 eV; (−2/−4) at 6.33 eV. A still larger cell might move (+6/+5) by up to as much again, either way.", "The level (+5/+3) takes more than one electron at once, but there the charge +4 lies 0.01 eV higher, so near that a negative U isn't shown. The level (0/−2) takes more than one electron at once (negative U), and there the charge −1 lies 0.12 eV higher. The level (−2/−4) takes more than one electron at once (negative U), and there the charge −3 lies 0.28 eV higher.", "At a charge of +3, with three unpaired electrons and 83% of the atoms' spin on one Mo, it has 6 O at 2.02 to 2.12 Å. At a charge of +5, with one unpaired electron and 80% of the atoms' spin on one Mo, it has 5 O at 1.74 to 2.06 Å, and one Si atom has moved 1.8 Å away from it. At a charge of +2, with two unpaired electrons and 89% of the atoms' spin on one Mo, it has 6 O at 2.09 to 2.15 Å. At a charge of +6, it has 4 O at 1.75 to 1.84 Å, and 2 Si atoms have moved 1.8 Å away from it. At a charge of +1, with one unpaired electron and 86% of the atoms' spin on one Mo, it has 6 O at 2.16 to 2.22 Å and 2 Si at 2.55 Å.", "At a charge of +1 the defect can capture a hole from the valence-band top, which frees 4.11 eV. The atoms then move, by 2.0 amu^½ Å in mass-weighted distance, and give 0.98 eV to phonons, so the emission peaks at 3.13 eV. Of that relaxation, 0.39 eV is the correction for the cell's size, mostly for the ions' polarisation beyond it. The motion and its forces are only those within the cell. By the forces that set off that motion, the phonons' mean energy is 71 meV, and so the Huang–Rhys factor is 14. That makes the band 0.62 eV wide at half its height in the cold, and 0.66 eV at 300 K. The two states' parabolas cross 2.5 eV up, which is the classical barrier to capture without light. Any error in HSE06's gap passes into these energies. Stiff modes rule the phonons' mean energy, so the Huang–Rhys factor is a lower bound. This isn't the light of a transition within Mo's own d or f shells, which wasn't calculated. The hole is taken from its band's edge, though by this method it first traps itself in this crystal, by 0.36 eV, which would lower the zero-phonon line by as much. In our tests of an earlier version of this method in GaN, emission peaks were 0.15 to 0.9 eV too low, or 4 to 26% of its gap.", "Where Mo has a partly filled d or f shell, its levels are less sure, since r²SCAN misplaces such a shell. At a charge of +6 the correction for the cell's size is 6.0 eV. It takes the charge as a point, and hasn't been tested here at so high a charge, so what rests on that state is less sure than usual.", "With the Fermi level less than 1.67 eV above the valence-band top its energy is below zero, so it would form until it had pushed the Fermi level back.", "The size correction reaches 6.0 eV in the first supercell, so the energy at a charge of +6, +5, +4 and +3 is less sure. Its structure at a charge of 0, −2 and −4 isn't described here, and may differ by bonds that are broken or made. HSE06 often makes so wide a gap too narrow, by a few tenths of an eV or, in the widest, by over 2 eV, so levels may lie further from one edge or both than is given, and one just inside the true gap may be missed. The edges' error also passes into the formation energies of charged states, and of those with a shallow or localised carrier.", "The chemical potentials rest on energies at 0 K in r²SCAN, by our DFT code, of the elements, the host and any competing phases, each relaxed within its symmetry and searched for lower magnetic states in small cells. Those phases were picked from lists of known and predicted crystals by earlier calculations and learned potentials' estimates, so one may have been missed. Unmeasured cells that seem to be only the host with a little of the guest weren't counted."], "on HSE06": ["Our DFT code then relaxed the perfect cell and twelve of the defect's structures in HSE06, on the same lattice. The perfect cell's atoms moved by up to 0.01 Å, which gained 0.07 eV, and the defect's structures were given the same moves beforehand. The valence-band top and the gap of 7.24 eV are HSE06's by our DFT code for the crystal's own cell, whose atoms were relaxed likewise, but on a k-mesh and with its symmetry kept. That hardly changed the gap.", "At each structure's end our DFT code searched for a lower electronic state, with the net spin free. The atoms were held in that search, so it can miss a state that is lower only once they have moved. For the states that count it found none more than 0.03 eV lower.", "Last, this hybrid relaxed the defect straight from each supplied structure. At +6 that gave the state that counts, whose gain on relaxing is from there.", "With r²SCAN, VASP also relaxed the states that are stable or nearly so in a larger supercell, of 252 atoms whose images lie 14.5 Å apart, and corrected them likewise. That changed their energies by +0.66 eV at +6, +0.11 eV at +5, +0.02 eV at +4, −0.04 eV at +3, 0.00 eV at +2, −0.01 eV at +1, −0.04 eV at 0, −0.05 eV at −1, −0.04 eV at −2, −0.04 eV at −3 and −0.12 eV at −4. HSE06 wasn't run in that cell, and its energies at those charges are given the same changes. A still larger cell might move a level by up to as much again, either way. Any other charge takes the change of the nearest one that was repeated, or of that one's earlier structure where the larger cell chose another.", "As the Fermi level rises through the gap, the defect's charge goes from +6 to +5, then +3, then +2, then +1, then 0, then −2, then −4. (+6/+5) lies 1.27 eV above the valence-band top and 5.97 eV below the conduction-band bottom. (+5/+3) lies 2.00 eV above the valence-band top and 5.25 eV below the conduction-band bottom. It takes more than one electron at once, but there the charge +4 lies 0.03 eV higher, so near that a negative U isn't shown. (+3/+2) lies 2.98 eV above the valence-band top and 4.27 eV below the conduction-band bottom. (+2/+1) lies 4.16 eV above the valence-band top and 3.08 eV below the conduction-band bottom. (+1/0) lies 5.05 eV above the valence-band top and 2.20 eV below the conduction-band bottom. (0/−2) lies 5.70 eV above the valence-band top and 1.54 eV below the conduction-band bottom. It takes more than one electron at once (negative U), and there the charge −1 lies 0.18 eV higher. (−2/−4) lies 6.36 eV above the valence-band top and 0.88 eV below the conduction-band bottom. It takes more than one electron at once (negative U), and there the charge −3 lies 0.35 eV higher.", "Counting from the valence-band top, the study from r²SCAN's energies, in the same gap, has (+6/+5) at 1.42 eV; (+5/+3) at 2.05 eV; (+3/+2) at 2.96 eV; (+2/+1) at 4.11 eV; (+1/0) at 4.92 eV; (0/−2) at 5.58 eV; (−2/−4) at 6.29 eV.", "At a charge of +5, with one unpaired electron and 72% of the atoms' spin on one Mo, it has 5 O at 1.73 to 2.05 Å, and one Si atom has moved 1.8 Å away from it. At a charge of +3, with three unpaired electrons and 72% of the atoms' spin on one Mo, it has 6 O at 2.02 to 2.10 Å. At a charge of +6, it has 4 O at 1.74 to 1.82 Å, and 2 Si atoms have moved 1.8 Å away from it. At a charge of +2, with two unpaired electrons and 77% of the atoms' spin on one Mo, it has 6 O at 2.08 to 2.13 Å. At a charge of +1, with one unpaired electron and 79% of the atoms' spin on one Mo, it has 6 O at 2.14 to 2.20 Å and 2 Si at 2.53 Å.", "The defect's own relaxation in HSE06 gained 0.03 eV at +6, 0.05 eV at +5, 0.04 eV at +4, 0.04 eV at +3, 0.04 eV at +2, 0.04 eV at +1, 0.04 eV at 0, 0.04 eV at −1, 0.04 eV at −2, 0.04 eV at −3 and 0.04 eV at −4.", "At a charge of +1 the defect can capture a hole from the valence-band top, which frees 4.16 eV. The atoms then move, by 1.9 amu^½ Å in mass-weighted distance, and give 0.98 eV to phonons, so the emission peaks at 3.18 eV. Of that relaxation, 0.38 eV is the correction for the cell's size, mostly for the ions' polarisation beyond it. The motion and its forces are only those within the cell. By the forces that set off that motion, the phonons' mean energy is 74 meV, and so the Huang–Rhys factor is 13. That makes the band 0.63 eV wide at half its height in the cold, and 0.67 eV at 300 K. The two states' parabolas cross 2.6 eV up, which is the classical barrier to capture without light. Any error in HSE06's gap passes into these energies. Stiff modes rule the phonons' mean energy, so the Huang–Rhys factor is a lower bound. This isn't the light of a transition within Mo's own d or f shells, which wasn't calculated. This hybrid's light, as it's calculated here, wasn't checked against measurement.", "Where Mo has a partly filled d or f shell, its levels are less sure, since its starting structures and spins come mostly from semilocal functionals, and a hybrid too can misplace such a shell. At a charge of +6 the correction for the cell's size is 4.6 eV. It takes the charge as a point, and hasn't been tested here at so high a charge, so what rests on that state is less sure than usual.", "HSE06 often makes so wide a gap too narrow, by a few tenths of an eV or, in the widest, by over 2 eV, so levels may lie further from one edge or both than is given, and one just inside the true gap may be missed."], "on DD-RSH-CAM": ["Our DFT code then relaxed the perfect cell and twelve of the defect's structures in DD-RSH-CAM, on the same lattice. The perfect cell's atoms moved by up to 0.01 Å, which gained 0.30 eV, and the defect's structures were given the same moves beforehand. The valence-band top and the gap of 8.89 eV are DD-RSH-CAM's by our DFT code for the crystal's own cell, whose atoms were relaxed likewise, but on a k-mesh and with its symmetry kept. That narrowed the gap by 0.03 eV. DD-RSH-CAM's share of exact exchange falls from 100% at short range to 27% at long range, which is the inverse of the crystal's electronic permittivity, and is half way between at 0.3 Å. Where a band edge is made of d levels whose shell isn't full, DD-RSH-CAM's gap can be far too wide: by 1 to 3 eV in the monoxides from MnO to NiO (Liu et al., 2020, J. Phys.: Condens. Matter 32, 015502). In our tests it is 0.7 eV too wide in TiO₂, whose shell is empty, and in LiCoO₂, whose cobalt has no moment, it is 6.5 eV where HSE06 gives 4.2.", "At each structure's end our DFT code searched for a lower electronic state, with the net spin free. The atoms were held in that search, so it can miss a state that is lower only once they have moved. For the states that count it found none more than 0.03 eV lower.", "Last, this hybrid relaxed the defect straight from each supplied structure. At +6 that gave the state that counts, whose gain on relaxing is from there.", "With r²SCAN, VASP also relaxed the states that are stable or nearly so in a larger supercell, of 252 atoms whose images lie 14.5 Å apart, and corrected them likewise. That changed their energies by +0.66 eV at +6, +0.11 eV at +5, +0.02 eV at +4, −0.04 eV at +3, 0.00 eV at +2, −0.01 eV at +1, −0.04 eV at 0, −0.05 eV at −1, −0.04 eV at −2, −0.04 eV at −3 and −0.12 eV at −4. DD-RSH-CAM wasn't run in that cell, and its energies at those charges are given the same changes. A still larger cell might move a level by up to as much again, either way. Any other charge takes the change of the nearest one that was repeated, or of that one's earlier structure where the larger cell chose another.", "As the Fermi level rises through the gap, the defect's charge goes from +6 to +5, then +4, then +3, then +2, then +1, then 0, then −2, then −4. (+6/+5) lies 2.10 eV above the valence-band top and 6.80 eV below the conduction-band bottom. (+5/+4) lies 2.82 eV above the valence-band top and 6.08 eV below the conduction-band bottom. (+4/+3) lies 2.93 eV above the valence-band top and 5.97 eV below the conduction-band bottom. (+3/+2) lies 4.19 eV above the valence-band top and 4.70 eV below the conduction-band bottom. (+2/+1) lies 5.39 eV above the valence-band top and 3.50 eV below the conduction-band bottom. (+1/0) lies 6.29 eV above the valence-band top and 2.60 eV below the conduction-band bottom. (0/−2) lies 6.93 eV above the valence-band top and 1.96 eV below the conduction-band bottom. It takes more than one electron at once (negative U), and there the charge −1 lies 0.15 eV higher. (−2/−4) lies 7.61 eV above the valence-band top and 1.28 eV below the conduction-band bottom. It takes more than one electron at once (negative U), and there the charge −3 lies 0.33 eV higher.", "Counting from the valence-band top, the study from r²SCAN's energies, in HSE06's gap of 7.2 eV, has (+6/+5) at 1.42 eV; (+5/+3) at 2.05 eV; (+3/+2) at 2.96 eV; (+2/+1) at 4.11 eV; (+1/0) at 4.92 eV; (0/−2) at 5.58 eV; (−2/−4) at 6.29 eV. That puts (+6/+5) 5.83 eV, (+5/+3) 5.19 eV, (+3/+2) 4.28 eV, (+2/+1) 3.13 eV, (+1/0) 2.32 eV, (0/−2) 1.67 eV and (−2/−4) 0.95 eV below HSE06's conduction-band bottom.", "At a charge of +4, with two unpaired electrons and 77% of the atoms' spin on one Mo, it has 5 O at 1.81 to 2.15 Å, and one Si atom has moved 1.8 Å away from it. At a charge of +5, with one unpaired electron and 74% of the atoms' spin on one Mo, it has 5 O at 1.71 to 2.02 Å, and one Si atom has moved 1.8 Å away from it. At a charge of +3, with three unpaired electrons and 74% of the atoms' spin on one Mo, it has 6 O at 2.00 to 2.08 Å. At a charge of +6, it has 4 O at 1.72 to 1.80 Å, and 2 Si atoms have moved 1.8 Å away from it. At a charge of +2, with two unpaired electrons and 79% of the atoms' spin on one Mo, it has 6 O at 2.07 to 2.14 Å.", "The defect's own relaxation in DD-RSH-CAM gained 0.15 eV at +6, 0.14 eV at +5, 0.11 eV at +4, 0.07 eV at +3, 0.05 eV at +2, 0.05 eV at +1, 0.06 eV at 0, 0.09 eV at −1, 0.07 eV at −2, 0.10 eV at −3 and 0.07 eV at −4.", "At a charge of +3 the defect can capture an electron from the conduction-band bottom, which frees 4.70 eV. The atoms then move, by 2.2 amu^½ Å in mass-weighted distance, and give 1.08 eV to phonons, so the emission peaks at 3.62 eV. Of that relaxation, 0.35 eV is the correction for the cell's size, mostly for the ions' polarisation beyond it. The motion and its forces are only those within the cell. By the forces that set off that motion, the phonons' mean energy is 79 meV, and so the Huang–Rhys factor is 14. That makes the band 0.69 eV wide at half its height in the cold, and 0.72 eV at 300 K. The two states' parabolas cross 3.0 eV up, which is the classical barrier to capture without light. Any error in DD-RSH-CAM's gap passes into these energies. Stiff modes rule the phonons' mean energy, so the Huang–Rhys factor is a lower bound. This isn't the light of a transition within Mo's own d or f shells, which wasn't calculated. This hybrid's light, as it's calculated here, wasn't checked against measurement.", "Where Mo has a partly filled d or f shell, its levels are less sure, since its starting structures and spins come mostly from semilocal functionals, and a hybrid too can misplace such a shell. At a charge of +6 the correction for the cell's size is 4.6 eV. It takes the charge as a point, and hasn't been tested here at so high a charge, so what rests on that state is less sure than usual.", "The charge +4 is stable by only 0.06 eV, which is within this method's error, so it may not be stable at all."]}, "run_times": ["HSE06 single point, with a search for lower states, in our DFT code, 2 runs (96 to 97 atoms): 658 to 1,695 s each on 8 vCPUs (AMD EPYC, Intel Xeon).", "HSE06 relaxation, with a search for lower states, in our DFT code, 12 runs (96 to 97 atoms): 410 to 5,830 s each on 8 vCPUs (AMD EPYC, Intel Xeon).", "HSE06 band edges of the host in our DFT code (12 atoms): 18 s on 16 vCPUs (AMD EPYC).", "HSE06 relaxation of the host's own cell in our DFT code (12 atoms): 39 s on 8 vCPUs (AMD EPYC).", "HSE06 band edges of the host in our DFT code (12 atoms): 88 s on 8 vCPUs (Intel Xeon).", "DD-RSH-CAM single point, with a search for lower states, in our DFT code, 2 runs (96 to 97 atoms): 839 to 2,709 s each on 8 vCPUs (AMD EPYC, Intel Xeon).", "DD-RSH-CAM relaxation, with a search for lower states, in our DFT code, 12 runs (96 to 97 atoms): 620 to 6,748 s each on 8 vCPUs (AMD EPYC, Intel Xeon).", "DD-RSH-CAM band edges of the host in our DFT code (12 atoms): 33 s on 16 vCPUs (AMD EPYC).", "DD-RSH-CAM relaxation of the host's own cell in our DFT code (12 atoms): 637 s on 8 vCPUs (Intel Xeon).", "DD-RSH-CAM band edges of the host in our DFT code (12 atoms): 148 s on 8 vCPUs (Intel Xeon).", "HSE06 relaxation, with a search for lower states, in our DFT code (97 atoms): 45 s on one H100.", "DD-RSH-CAM relaxation, with a search for lower states, in our DFT code (97 atoms): 39 s on one H100.", "HSE06 single point of a reference in our DFT code (1 atoms): 21 s on 8 vCPUs (AMD EPYC).", "r²SCAN single point, with a search for lower states, in our DFT code, 9 runs (96 to 97 atoms): 58 to 659 s each on 8 vCPUs (AMD EPYC, Intel Xeon).", "r²SCAN single point of a reference in our DFT code (1 atoms): 4 s on 8 vCPUs (AMD EPYC).", "G₀W₀ of the host in our DFT code (12 atoms): 10 s on 16 vCPUs (AMD EPYC).", "G₀W₀ of a doped supercell in our DFT code, 4 runs (97 atoms): 77 to 117 s each on 16 vCPUs (AMD EPYC)."]}